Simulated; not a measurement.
{"formula": "SrRhSi2", "space_group": "Cmcm", "property": "orbital make-up of the electronic states", "method": {"name": "r²SCAN, with Löwdin's projections of the states", "program": "our DFT code", "known_error": "In our tests on 61 crystals, our DFT code and VASP agreed within 0.05 eV on a centre and 1 point on a share nine times in ten, but another choice of orbitals often changes a share by 10 to 60% of itself, and typically moves a centre by 0.1 eV, or by 0.3 for an early metal's d and 0.7 for a metal's p."}, "notes": ["Our DFT code projects the states on free atoms' orbitals, made orthogonal by Löwdin's method, and our own script averages over energy, so counts and shares are approximate.", "A shell's centre is the mean energy of the middle 80% of its filled states, over all its element's atoms, and its marks are the means around their 10% and 90% points. Its count includes its share of the bonds, so a formally empty shell has one too.", "Energies are from the Fermi level, and states are counted down to −12 eV, or −17 for Si 3p. A shell may have gaps between its marks, so its centre is a mean and needn't be a level. Weight in a distant band can pull a mark far out, and the centre too.", "Densities of states are of both spins, and are converged to about 5%, except beside narrow peaks and in dips. Those at the Fermi level are averaged over about 0.1 eV, so beside a steep edge they take in its tail.", "The rest of the states lies in shells that aren't named, such as most elements' outer s, or in no orbital, as between the atoms. Most metals' empty p shells aren't projected on, so their neighbours' counts and shares take in part of that weight.", "The empty d shell of Sr is projected on for the shares, and not for the counts.", "The d shell of Sr is wide enough to take in part of the neighbours' states, so its weight at the Fermi level can be too high."], "structure": {"cell": {"a": 3.997, "b": 11.71, "c": 6.829}, "sites": [["Sr", "4c", 0, 0.0548, 0.25], ["Rh", "4c", 0, 0.7846, 0.25], ["Si", "8f", 0, 0.3216, 0.0563]], "relaxed_in": "r²SCAN", "starting_structure": "a guess, made by putting other elements into a known structure and scaling its cell"}, "values": {"filled_shells": {"Rh 4d": {"electrons_per_atom": 8.5, "centre_eV": -3.34, "lower_mark_eV": -5.9, "upper_mark_eV": -1.4}, "Si 3p": {"electrons_per_atom": 3.0, "centre_eV": -3.35, "lower_mark_eV": -7.2, "upper_mark_eV": -0.7}}, "states_at_the_fermi_level_per_eV_per_atom": 0.32, "mean_states_per_eV_per_atom_in_ranges_from_the_fermi_level": {"−1.5 to 0 eV": 0.47, "−0.3 to 0 eV": 0.34, "0 to 0.3 eV": 0.34, "0 to 1.5 eV": 0.31}, "shares_at_the_fermi_level_percent": {"Si 3p": 43, "Rh 4d": 26, "Sr 4d": 20, "the rest": 12}, "states_at_the_fermi_level_per_eV_per_atom_of_its_element": {"Sr 4d": 0.26, "Rh 4d": 0.34, "Si 3p": 0.28}}, "ground_state": {"method": "r²SCAN", "program": "our DFT code", "energy_above_hull_meV_per_atom": 62, "magnetic_order": "none"}, "notes_on_the_results": {"notes": ["Within 1.5 eV of the Fermi level the density of states, per eV and atom and averaged over about 0.1 eV, is highest (0.62) at the lower end of that range. Within 1.5 eV of the Fermi level it is lowest (0.22) at +1.05 eV.", "The remaining notes are on the crystal's structure and ground state.", "Another structure of this formula, one from Alexandria in space group P2_1/m, lies 44 meV per atom below the crystal."]}, "run_times": {"this_property": ["Our DFT code, r²SCAN single point with density of states, 2 runs (8 atoms, 405 k-points, 2,890-point k-mesh for the density of states): 16 to 17 s each on 16 vCPUs (AMD EPYC).", "Of these, the runs added for the analysis of the shells (methods run: r²SCAN) used 4.5 vCPU-minutes.", "Of these, the runs added for the analysis of the Fermi level (methods run: r²SCAN) used 4.3 vCPU-minutes.", "A calculation may also rest on runs that weren't added for it."]}}